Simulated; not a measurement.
{"formula": "RbB3N2H12", "space_group": "P2_1/c", "property": "band gap", "method": {"name": "HSE06, without phonons or spin–orbit coupling, but for the values that name the coupling", "program": "dft"}, "notes": ["HSE06's band edges were sought on its k-mesh, at points where the ground state's bands lie at or near their edges, and where its own levels pointed to a narrower gap. So a place that symmetry doesn't fix is usually taken from those bands, and is only rough.", "Coordinates of k are in the reciprocal axes of the conventional cell."], "structure": {"cell": {"a": 7.462, "b": 4.741, "c": 19.362, "beta": 96.93}, "sites": [["Rb", "4e", 0.0218, 0.1344, 0.1306], ["B", "4e", 0.2495, 0.1423, 0.3088], ["B", "4e", 0.2825, 0.6408, 0.5123], ["B", "4e", 0.398, 0.7051, 0.142], ["N", "4e", 0.427, 0.693, 0.0637], ["N", "4e", 0.4507, 0.0262, 0.3141], ["H", "4e", 0.1334, 0.7406, 0.5164], ["H", "4e", 0.1495, -0.0186, 0.2731], ["H", "4e", 0.2458, 0.1233, 0.7825], ["H", "4e", 0.2051, 0.3463, 0.8674], ["H", "4e", 0.2497, 0.6102, 0.149], ["H", "4e", 0.3212, 0.6639, 0.4529], ["H", "4e", 0.2859, 0.1083, 0.0292], ["H", "4e", 0.4094, 0.5504, 0.6618], ["H", "4e", 0.4265, 0.4869, 0.0487], ["H", "4e", 0.4541, 0.6752, 0.8329], ["H", "4e", 0.4477, 0.2316, 0.9423], ["H", "4e", 0.4852, 0.0034, 0.265]], "relaxed_in": "r²SCAN", "starting_structure": "a measured one from the Crystallography Open Database"}, "values": {"band_gap_eV": 7.51, "gap_type": "indirect, but nearly direct", "valence_top_at": "near k = (0.24, 0, −0.57)", "conduction_bottom_at": "zone-boundary point k = (0.5, 0, 0)", "least_direct_gap_eV": 7.54, "least_direct_gap_at": "zone-boundary point k = (0.5, 0, 0)", "band_gap_with_spin_orbit_eV": 7.51}, "ground_state": {"method": "r²SCAN", "program": "dft", "energy_above_hull_meV_per_atom": 44, "band_gap_eV": 6.62, "magnetic_order": "none"}, "notes_on_the_results": {"notes": ["At their nearest, the two edges' k-points lie 0.24 Å⁻¹ apart.", "Spin–orbit coupling doesn't change the gap in r²SCAN on this structure, and so is taken not to change HSE06's."], "on_the_method": {"known_error": "In our tests on 19 crystals other than halides to which it gave over 6 eV, HSE06 missed the measured gap, mostly an edge of absorption, by 0.65 eV on average, and was usually too narrow."}}, "run_times": {"this_property": ["HSE06 single point with band energies (72 atoms, 12 k-points, bands at 9 k-points): 42 s on 32 vCPUs (AMD EPYC).", "r²SCAN+SOC single point with band energies (72 atoms, 18 k-points, with a search for the band edges over many further k-points): 40 s on 16 vCPUs (AMD EPYC).", "Together these used 33 vCPU-minutes.", "Of these, the runs added for a study of the band edges with spin–orbit coupling (methods run: r²SCAN+SOC) used 11 vCPU-minutes.", "A calculation may also rest on runs that weren't added for it."]}}